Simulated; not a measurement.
{"formula": "NiFe2Ti3(PO4)6", "space_group": "P1", "property": "magnetic ground state among collinear orders", "method": {"name": "r²SCAN+U (U = 2.4 eV on Ni, 2.5 eV on Fe and 1.4 eV on Ti)", "program": "dft", "known_error": "On oxides and halides with a U in our tests, it told rightly whether a magnet has a net moment or is an antiferromagnet in 158 of 184, missed measured ordered moments by 0.3 μB on average, and gave an order to 10 of 11 that really have none. Its competing phases and elements may have used one too. Put on one zero, their energies agreed within 0.13 meV per atom in nine of ten, but about one magnetic run in fifty ended in another state."}, "notes": ["The moments are spins alone, and a site's is that within a sphere whose radius is about 0.4 of its atom's shortest bond.", "A label such as Fe1 counts that element's sites, in the structure's order.", "In our tests on oxides, the gap in r²SCAN with a U missed measured ones by 0.5 eV on average, and was about as often too wide as too narrow.", "With a U, an order of the d orbitals can distort a crystal far more than it really does."], "caution": "Some of these results are doubtful; see the notes after them.", "values": {"magnetic_order": "ferrimagnetic", "kind_of_order_is_decided_in_this_method": false, "net_moment_μB_per_formula_unit": 6.0, "magnetisation_T": 0.16, "site_moments_μB": {"Ni": -1.73, "Fe1": 3.52, "Fe2": 3.56}, "list_of_orders": [{"order": "spins opposed in none of the Fe1–Ni pairs at 2.85 Å, all of the Fe2–Ni pairs at 4.98 Å, all of the Fe1–Fe2 pairs at 5.99 Å and half at 6.03 Å", "energy_meV_per_magnetic_atom": -1.0}, {"order": "spins opposed in none of the Fe1–Ni pairs at 2.85 Å, none of the Fe2–Ni pairs at 4.98 Å, none of the Fe1–Fe2 pairs at 5.99 Å and half at 6.03 Å", "energy_meV_per_magnetic_atom": -0.9}, {"order": "spins opposed in none of the Fe1–Ni pairs at 2.85 Å, 2/3 of the Fe2–Ni pairs at 4.98 Å, all of the Fe1–Fe2 pairs at 5.99 Å and 3/4 at 6.03 Å", "energy_meV_per_magnetic_atom": -0.7}, {"order": "the ground state's order (spins opposed in all of the Fe1–Ni pairs at 2.85 Å, all of the Fe2–Ni pairs at 4.98 Å, none of the Fe1–Fe2 pairs at 5.99 Å and none at 6.03 Å)", "energy_meV_per_magnetic_atom": -0.6}, {"order": "parallel spins", "energy_meV_per_magnetic_atom": 0}]}, "structure": {"cell": {"a": 8.447, "b": 8.457, "c": 8.495, "alpha": 60.8, "beta": 60.77, "gamma": 60.93}, "sites": [["Ni", "1a", 0, 0, 0], ["Fe", "1a", 0.1383, 0.1367, 0.1398], ["Fe", "1a", 0.6386, 0.6394, 0.6402], ["Ti", "1a", 0.2832, 0.2815, 0.2845], ["Ti", "1a", 0.4967, 0.4949, 0.4957], ["Ti", "1a", 0.7851, 0.7857, 0.7881], ["P", "1a", 0.0958, 0.6821, 0.3935], ["P", "1a", 0.1859, 0.5987, 0.8945], ["P", "1a", 0.3919, 0.0956, 0.6844], ["P", "1a", 0.6005, 0.8929, 0.187], ["P", "1a", 0.6828, 0.3922, 0.0957], ["P", "1a", 0.8932, 0.1852, 0.6004], ["O", "1a", 0.0222, 0.6445, 0.8279], ["O", "1a", 0.0564, 0.1927, 0.404], ["O", "1a", 0.0957, 0.8743, 0.2372], ["O", "1a", 0.1409, 0.5203, 0.3274], ["O", "1a", 0.1573, 0.7519, 0.9532], ["O", "1a", 0.1937, 0.4, 0.055], ["O", "1a", 0.2327, 0.0947, 0.8738], ["O", "1a", 0.2505, 0.6215, 0.4761], ["O", "1a", 0.3301, 0.1408, 0.5197], ["O", "1a", 0.3839, 0.5693, 0.7323], ["O", "1a", 0.402, 0.053, 0.1969], ["O", "1a", 0.4731, 0.251, 0.6266], ["O", "1a", 0.5207, 0.3271, 0.1381], ["O", "1a", 0.5525, 0.899, 0.7], ["O", "1a", 0.5693, 0.7292, 0.3819], ["O", "1a", 0.6212, 0.471, 0.2533], ["O", "1a", 0.6471, 0.8289, 0.0219], ["O", "1a", 0.6945, 0.5562, 0.9018], ["O", "1a", 0.7328, 0.3827, 0.5662], ["O", "1a", 0.7543, 0.9496, 0.1615], ["O", "1a", 0.8281, 0.021, 0.6444], ["O", "1a", 0.8754, 0.2372, 0.0911], ["O", "1a", 0.898, 0.6953, 0.5537], ["O", "1a", 0.9485, 0.1573, 0.7552]], "relaxed_in": "r²SCAN+U (U = 2.4 eV on Ni, 2.5 eV on Fe and 1.4 eV on Ti)", "starting_structure": "a calculated one from the Materials Project"}, "ground_state": {"method": "r²SCAN+U", "program": "dft", "energy_above_hull_meV_per_atom": 18}, "notes_on_the_results": {"notes": ["By their coarse meshes of k-points, the list's energies can be several meV off.", "The crystal's structure is within 0.1 Å of space group R3.", "The crystal's relaxation began in space group R3 with 36 atoms in the primitive cell, and didn't keep that symmetry.", "The magnetic order is undecided, since the lowest states are too close to rank with confidence. One of them has opposed spins and no net moment, and the values are for another. Spins are opposed in all of the Fe1–Ni pairs at 2.85 Å.", "No state is clearly lower than this one, of those found from 33 collinear starts. The list's distances and energies, per Ni or Fe atom, are from rougher runs with fewer k-points, on the structure relaxed from parallel spins. With the full k-points, and relaxed only where that promised a gain, this state lies 0.6 meV per Ni or Fe atom below parallel spins. Relaxing this order promised next to no gain, so its structure is the one to which the parallel start relaxed. The list leaves out further states, from −0.7 up.", "The electrons with a U may settle in several states, and this is the lowest that a search found in this cell. The orbitals with a U have less symmetry than the starting structure, and the atoms were free to follow."]}}